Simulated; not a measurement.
{"formula": "AgBi2SbO6", "space_group": "R3", "property": "refractive index and optical absorption", "method": {"name": "r²SCAN by independent particles, moved to HSE06's gap, without excitons, local fields, phonons or spin–orbit coupling", "program": "dft", "known_error": "In our tests on 54 crystals with direct gaps over 1.2 eV, it missed the refractive index measured below the gap by 3% on average, while Abbe numbers were about a quarter too high, and absorption near the edge was often only half the measured."}, "notes": ["If p, d or f levels of Bi and Sb form a band edge, spin–orbit coupling mixes them, which can brighten a weak or forbidden transition, though not one that parity forbids.", "The onsets share the error of HSE06's gap. In our tests on 56 compounds of Tl, Pb or Bi, HSE06 without spin–orbit coupling missed the measured gap by 0.5 eV on average, and was usually too wide.", "Coordinates of k are in the reciprocal axes of the conventional cell.", "The remaining notes are on the crystal's structure and ground state.", "r²SCAN puts Cu's and Ag's filled d levels too high, so such a compound's gap is typically 0.8 to 1.5 eV too narrow, and can close.", "With spin–orbit coupling a gap in r²SCAN is usually too narrow, so it needn't be nearer the real one than the gap without."], "caution": "Some of these results are doubtful; see the notes after them.", "values": {"refractive_index_at_long_wavelengths": 2.27, "electronic_permittivity": 5.14, "refractive_index_at_589_nm": 2.36, "refractive_index_at_589_nm_by_polarisation": {"across c": 2.37, "along c": 2.32}, "birefringence_at_long_wavelengths": 0.044, "birefringence_at_589_nm": 0.056, "abbe_number": 19, "onset_of_direct_absorption_at_1_per_μm_eV": 3.99, "onset_above_band_gap_eV": 0.09, "onset_of_direct_absorption_at_10_per_μm_eV": 4.04, "direct_absorption_at_589_nm_per_μm": 0, "efficiency_of_an_ideal_solar_cell_0.5_μm_thick_by_direct_absorption_percent": 0.0}, "structure": {"cell": {"a": 5.919, "c": 14.529}, "sites": [["Ag", "3a", 0, 0, 0], ["Bi", "3a", 0, 0, 0.2413], ["Bi", "3a", 0, 0, 0.7535], ["Sb", "3a", 0, 0, 0.4536], ["O", "9b", -0.003, 0.7442, 0.3583], ["O", "9b", 0.0143, 0.4111, 0.1855]], "relaxed_in": "r²SCAN", "starting_structure": "a calculated one from the Alexandria database"}, "ground_state": {"method": "r²SCAN", "program": "dft", "energy_above_hull_meV_per_atom": 71, "magnetic_order": "none"}, "notes_on_the_results": {"notes": ["Every transition is moved up by 0.91 eV, which makes the least direct gap 3.99 eV, as in HSE06. The band gap in HSE06 is 3.90 eV, and without phonons nothing is absorbed between the two.", "The transition across r²SCAN's least direct gap, at the zone-boundary point k = (0, 0.5, 1), is weak: its Kane energy 2|p|²/m is 0.33 eV, as a mean over polarisations (0.44 across c and 0.11 along c). The first transition at that point whose mean Kane energy is 1 eV or more lies 1.79 eV higher. But absorption is strong just above that gap, so the transition across the least direct gap doesn't describe the edge.", "Up to 11 eV, the mean ε₂, smoothed by 0.1 eV, has peaks of 2.5 at 4.2 eV, 5.9 at 4.8 eV, 6.9 at 6.2 eV and 7.0 at 6.9 eV.", "Spin–orbit coupling, which is left out, narrows the least direct gap by 0.56 eV, and may move the onsets by as much."]}, "run_times": {"this_property": ["HSE06 single point with band energies (10 atoms, 50 k-points, bands at 4 k-points): 25 s on 16 vCPUs (AMD EPYC).", "r²SCAN single point with independent-particle optics (10 atoms, 5×5×5 k-mesh, 82 bands, k·p interpolation between the k-points): 35 s on 4 vCPUs (AMD EPYC).", "r²SCAN single point with independent-particle optics (10 atoms, 5×5×5 k-mesh, 1 k-point for the optics, 17 empty bands): 15 s on 4 vCPUs (AMD EPYC).", "Together these used 10 vCPU-minutes."]}}